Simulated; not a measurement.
{"formula": "CaP7", "space_group": "P2_1/c", "property": "spin–orbit splittings at the band edges", "method": {"name": "r²SCAN with spin–orbit coupling", "program": "dft", "known_error": "In our tests on 11 semiconductors with no atom heavier than tellurium, r²SCAN's split-off energies were typically 5% under the measured ones (in Carrier and Wei, arXiv:cond-mat/0403409), while its gaps are usually too narrow, and its spin splittings have had only one test against measurement (Sakano et al., arXiv:1205.3005)."}, "notes": ["The bands, and so the gap, were made self-consistent with spin–orbit coupling, with no atom moved.", "The crystal has an inversion, which with time reversal keeps every level twofold, so no band's spins are split.", "Coordinates of k are in the reciprocal axes of the conventional cell.", "The remaining notes are on the crystal's structure and ground state.", "The gap in r²SCAN is typically 20 to 30% too narrow, by our tests."], "values": {"r²SCAN_gap_without_the_coupling_eV": 1.19, "r²SCAN_gap_with_the_coupling_eV": 1.19, "valence_top_at": "near k = (0.02, 0, −0.4)", "conduction_bottom_at": "near k = (0.5, 0.35, 0)", "valence_spin_splitting_meV": 0, "valence_spin_splitting_coefficient_α_eV_Å": 0, "conduction_spin_splitting_meV": 0, "conduction_spin_splitting_coefficient_α_eV_Å": 0}, "structure": {"cell": {"a": 10.416, "b": 5.698, "c": 13.187, "beta": 122.76}, "sites": [["Ca", "4e", 0.2411, 0.1054, 0.2769], ["P", "4e", 0.0002, 0.5395, 0.9173], ["P", "4e", 0.0437, 0.2014, 0.8636], ["P", "4e", 0.2153, 0.0514, 0.0404], ["P", "4e", 0.223, 0.702, 0.9715], ["P", "4e", 0.3613, 0.5886, 0.2754], ["P", "4e", 0.4193, 0.5608, 0.1388], ["P", "4e", 0.4252, 0.2146, 0.0666]], "relaxed_in": "r²SCAN", "starting_structure": "a guess, made by putting other elements into another crystal's structure, and relaxing or resizing it with learned potentials"}, "ground_state": {"method": "r²SCAN", "program": "dft", "energy_above_hull_meV_per_atom": 0, "magnetic_order": "none"}, "notes_on_the_results": {"notes": ["Without the coupling, neither edge is a threefold level that lies clear of the other bands, so no split-off energy is given."]}, "run_times": {"this_property": ["r²SCAN+SOC single point with band energies (32 atoms, 18 k-points, with a search for the band edges over many further k-points): 37 s on 16 vCPUs (AMD EPYC)."]}}